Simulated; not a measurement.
{"formula": "Sr2ZrPt7Ge3", "space_group": "I-4m2", "property": "plasma frequency and Fermi velocity", "method": {"name": "r²SCAN", "program": "The DFT code and BoltzTraP2 26.3.1", "known_error": "In our tests on 28 metals, its plasma frequencies missed the measured ones by 13% in the median and were mostly too high, most of all in the magnets Fe and FeSn, at 1.7 and 2.6 times the measured."}, "notes": ["BoltzTraP2 interpolated the bands from 218 irreducible k-points. The sums over the Fermi surface are at 300 K, without spin–orbit coupling. The plasma frequency is Drude's, unscreened. All electrons are taken to have one mean free path λ, which isn't calculated. Correlations that make electrons heavier are left out."], "structure": {"cell": {"a": 4.119, "c": 29.263}, "sites": [["Sr", "4e", 0, 0, 0.1651], ["Zr", "2a", 0, 0, 0], ["Pt", "2b", 0, 0, 0.5], ["Pt", "4e", 0, 0, 0.2967], ["Pt", "4f", 0, 0.5, 0.0672], ["Pt", "4f", 0, 0.5, 0.5675], ["Ge", "2c", 0, 0.5, 0.25], ["Ge", "4e", 0, 0, 0.3828]], "relaxed_in": "r²SCAN", "starting_structure": "a calculated one, made by putting other elements into a structure from the Materials Project or the Crystallography Open Database and relaxing it with the learned potential PET-OMat"}, "values": {"plasma_frequency_eV": 2.92, "rms_fermi_velocity_1e5_m_per_s": 4.07, "resistivity_times_mean_free_path_1e-16_ohm_m2": 26.4, "lowest_plasma_frequency_eV": 1.51, "highest_plasma_frequency_eV": 3.42, "resistivity_times_mean_free_path_along_best_axis_1e-16_ohm_m2": 19.2, "resistivity_times_mean_free_path_along_worst_axis_1e-16_ohm_m2": 104}, "ground_state": {"method": "r²SCAN", "program": "dft", "energy_above_hull_meV_per_atom": 3, "magnetic_order": "none"}, "notes_on_the_results": {"notes": ["The plasma frequency is 3.42 eV in the ab plane and 1.51 along c, with a root mean square of 2.92. On their own k-mesh, these sums have 0.38 states per eV and atom at the Fermi level.", "The resistivity times λ is 19.2 × 10⁻¹⁶ Ω m² in the ab plane and 104 along c, with a harmonic mean of 26.4."]}, "run_times": {"this_property": ["r²SCAN single point with band energies (13 atoms, 200 k-points, bands at 40 k-points): 50 s on 4 vCPUs (AMD EPYC).", "r²SCAN single point with band energies, 4 runs (13 atoms, 200 k-points): from 26 s (bands at 106 k-points) to 65 s (bands at 320 k-points) on 16 vCPUs (AMD EPYC), summing to 3.0 min.", "BoltzTraP2, band interpolation and Boltzmann transport, 3 runs (13 atoms, 8 bands): from 3 s (40 irreducible k-points) to 3 s (218 irreducible k-points) on 4 vCPUs (AMD EPYC), summing to 9 s.", "Together these used 51 vCPU-minutes."]}}